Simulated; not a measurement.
{"material": "amorphous SiO₂/largely crystalline HfO₂ with an oxide layer of W, at 10.9×10¹⁴ cations/cm²", "family": "thinner and thicker dipole layers between amorphous silica and largely crystalline hafnia", "design": {"dopant": "W", "codopant": null, "share": 50, "cations": 12}, "added_cations_1e14_per_cm2": {"W": 10.88}, "method": "Learned potentials made this structure. NEP89 quenched the two films, and PET-MAD relaxed them, and then, with every mass set to 25 u, melted the middle of the stack at 5000 K, held it at 3200 K for 4.5 ps, cooled it to 1400 K in 9 ps and then to 100 K, and relaxed it. r²SCAN at 500 eV (PAW, Γ point, dipole correction) then relaxed it for up to 12 steps, towards 0.12 eV/Å. Atoms tagged 0 stayed where the potentials put them, and those tagged 2 moved as one body. The undoped stacks' and crystalline oxides' values were calculated beforehand in the DFT code, with the same PAW files. A threshold shift is the vacuum step of a blank, which is the same stack with a layer of HfO₂, less this stack's. Each film's order is measured by the strongest Bragg peak of its outermost 12 cations, which is 1 in a perfect crystal. With only that many atoms, even a glass has a sizeable peak by chance. They are mostly atoms that are held during the melt, so either film can be less ordered nearer the layer. A cell counts only if a chain of bonds to oxygen joins the silica to the hafnia. By our own rule, a bond is within 1.25 times the sum of two covalent radii, or 3.1 Å for Ag, Cd, Hg, Tl, Pb, Bi and Po. This test wasn't applied to the blank's cells, or to those of the check against measurements. The blank's layer has as many cations as this one. What HSE06 adds to the blank is taken from a blank with eight.", "check_against_measurements": "At this dose the method failed its check. With La, Al and Y, mean shifts from the blank were 0.37 V off, where predicting no shift gives 0.29, though the three came out in the measured order. From the stack with no layer, which wasn't the check's zero, they were 0.20 V off. The measured values were interpolated or scaled from other doses, and the other elements and quantities are unchecked at this one. No measured shift was compared for W.", "limits": "There is no silicon channel, gate metal or fixed charge, and the layer was put at the interface by hand. The potentials have no explicit long-range electrostatics. PET-MAD's energies favour large dipoles more than r²SCAN's do, so it probably exaggerates differences between layers. The slab's free faces can set its gap. The melt's height is fixed by an assumed volume for each oxide, which the added thickness mostly repeats.", "zero_of_the_shifts": "The blank only adds HfO₂ to HfO₂, which should shift nothing, yet its vacuum step lies 0.41 ± 0.05 V from that of the stack with no layer, for an unknown cause. So the zero of these shifts is unsure by about that much, and those from the blank were mostly more negative than the measured ones. This layer's mean shift is negative from the blank and positive from the stack with no layer, so the calculation doesn't show which way it moves a threshold.", "threshold_shift_of_all_cells_V": {"mean": -0.392, "standard_error": 0.086, "cells": 108, "mean_from_the_stack_with_no_layer": 0.01}, "r2SCAN": {"vacuum_step_hafnia_less_silica_eV": -0.044, "slab_gap_eV": 1.878, "highest_filled_state_shares": {"O": 0.96, "Si": 0.0, "Hf": 0.04, "W": 0.0}, "lowest_empty_state_shares": {"O": 0.38, "Si": 0.02, "Hf": 0.0, "W": 0.6}, "threshold_shift_V": -1.811, "largest_force_left_eV_per_angstrom": 0.589, "dopants": {"W": {"effective_coordination_number": 4.23, "oxygen_bond_angstrom": 1.813, "share_of_its_oxygens_on_Si": 0.18, "share_of_its_oxygens_on_Hf": 0.32}}, "strongest_Bragg_peak_of_the_outermost": {"Hf": 1.0, "Si": 0.45}, "fewest_bonds_to_cut_to_part_the_films": 7, "Si_O_Si_bridges": 44, "oxygens_on_one_Si": 8, "O_O_bonds": 0}, "structure_from_the_learned_potentials": {"cell_angstrom": [10.5, 10.5, 33.0], "elements": "O O Si O O Si O Si Si O O O Si O O O O O O O O O O Si O O O O O Si Si O Si Si O O O O Si O O O O Si Si O Si Si Si O O Si Si O Si O O O Si O O O Si O Si O O Si O O O Si O O Hf O O O Hf O Hf O O O O O O Hf O O Hf O O O O O Hf O Hf O Hf O Hf O Hf Hf O Hf Hf Hf O Hf O O Hf O O Hf O Hf O Hf O O O O O O O O Hf Hf O Hf O O O O Hf O Hf O O O O O O O O O W O O O O O O O O O W O W O O O O W O O O O O W W O W W O O O O O O O O O W O W W W", "tags": "101110010000011110111100011001100101111000100010100000101101001000011010121221211211122112111121122211222212222121212122112212211112111222211212111111111111111111111111111111111111111111111111", "positions_angstrom": [[6.969, 7.733, 11.587], [4.267, 9.809, 8.862], [2.062, 1.438, 11.702], [10.149, 3.558, 13.908], [0.665, 2.238, 11.78], [1.011, 0.326, 6.815], [6.202, 9.382, 6.942], [7.87, 0.245, 11.809], [4.406, 6.244, 7.283], [1.91, 1.123, 5.713], [3.037, 5.492, 7.674], [6.726, 3.792, 5.254], [10.164, 8.204, 6.702], [1.2, 6.54, 9.951], [8.725, 0.935, 13.012], [3.296, 2.315, 12.322], [8.691, 3.34, 11.623], [7.624, 4.59, 7.672], [2.148, 9.053, 10.47], [6.791, 10.003, 12.834], [5.356, 3.896, 13.03], [2.601, 1.064, 10.217], [8.337, 10.475, 7.932], [10.288, 6.881, 9.243], [7.386, 8.302, 8.98], [1.998, 4.093, 9.504], [8.584, 9.671, 10.869], [5.408, 3.419, 7.536], [9.9, 5.67, 8.237], [1.961, 9.044, 12.104], [7.029, 8.367, 13.085], [10.489, 1.35, 7.52], [3.357, 1.663, 6.24], [1.63, 5.169, 10.692], [8.288, 2.269, 6.6], [0.319, 4.733, 11.546], [5.773, 7.907, 13.945], [2.737, 5.498, 11.878], [8.017, 8.182, 10.442], [9.252, 4.658, 5.75], [2.946, 2.609, 7.521], [0.332, 9.541, 6.089], [1.811, 0.096, 12.555], [2.288, 4.052, 7.849], [7.985, 3.82, 6.282], [8.599, 2.178, 9.236], [7.739, 2.746, 10.471], [4.647, 9.438, 7.321], [2.742, 10.152, 9.414], [0.233, 6.815, 6.067], [1.908, 10.267, 8.039], [6.268, 4.406, 8.525], [8.918, 1.454, 7.838], [4.84, 5.424, 5.918], [2.591, 5.632, 13.519], [10.433, 8.205, 8.316], [3.415, 8.563, 12.668], [6.604, 3.795, 9.977], [7.622, 9.087, 7.595], [9.205, 7.107, 10.414], [4.16, 0.255, 6.468], [5.475, 5.844, 8.492], [10.185, 3.438, 12.267], [4.175, 7.852, 7.074], [10.364, 5.351, 6.705], [8.543, 8.26, 6.542], [1.026, 4.237, 6.848], [4.16, 8.136, 14.044], [9.039, 5.832, 14.255], [4.233, 2.712, 5.324], [7.027, 1.401, 11.069], [5.255, 3.833, 5.939], [2.142, 2.812, 22.68], [6.766, 0.762, 27.686], [0.179, 2.268, 23.091], [6.77, 4.262, 27.696], [1.515, 0.76, 27.686], [0.426, 7.824, 24.145], [2.811, 9.502, 27.317], [5.645, 0.839, 24.056], [6.893, 6.36, 23.457], [9.536, 2.51, 25.927], [8.56, 1.385, 23.47], [6.238, 9.012, 19.276], [9.965, 9.407, 22.332], [9.208, 7.762, 27.738], [6.814, 6.008, 25.734], [7.02, 2.67, 23.678], [7.131, 7.125, 21.374], [6.811, 9.512, 25.729], [3.405, 7.232, 21.893], [3.19, 0.188, 22.84], [8.255, 7.736, 23.806], [8.875, 8.967, 20.13], [6.816, 2.518, 25.732], [1.877, 2.421, 19.62], [3.831, 4.169, 22.719], [1.563, 6.006, 25.734], [2.813, 2.506, 27.32], [6.767, 7.763, 27.688], [8.694, 9.699, 23.732], [0.3, 0.52, 24.165], [8.063, 9.508, 27.313], [4.283, 9.504, 25.927], [0.149, 0.76, 26.213], [8.064, 2.508, 27.317], [0.877, 0.777, 21.647], [8.063, 6.009, 27.319], [2.812, 6.004, 27.322], [0.148, 7.759, 26.213], [3.956, 7.756, 27.744], [0.433, 9.58, 20.446], [3.961, 4.254, 27.746], [10.066, 3.455, 18.823], [5.397, 7.756, 26.216], [3.194, 8.309, 23.582], [4.286, 6.006, 25.934], [1.499, 9.465, 23.391], [1.515, 7.756, 27.689], [0.152, 4.259, 26.217], [7.282, 1.032, 19.815], [4.906, 9.608, 23.308], [9.208, 0.756, 27.738], [9.535, 9.51, 25.921], [4.229, 3.056, 21.137], [3.956, 0.751, 27.74], [1.566, 2.516, 25.733], [5.603, 7.846, 24.105], [2.316, 5.628, 22.726], [5.53, 1.461, 14.073], [2.817, 1.43, 21.246], [5.402, 4.258, 26.22], [5.205, 3.862, 24.067], [4.204, 9.57, 19.262], [4.733, 0.849, 20.27], [4.288, 2.509, 25.933], [1.562, 9.507, 25.73], [9.211, 4.257, 27.74], [5.397, 0.756, 26.214], [0.096, 4.129, 24.06], [0.515, 5.957, 23.428], [1.519, 4.259, 27.695], [1.85, 1.753, 17.026], [9.536, 6.009, 25.93], [7.015, 9.747, 22.306], [4.887, 5.878, 22.318], [0.674, 8.261, 12.735], [7.959, 4.803, 20.08], [10.457, 7.682, 15.741], [1.474, 9.861, 16.121], [5.77, 4.323, 17.101], [3.584, 6.642, 14.306], [10.467, 0.573, 18.914], [8.544, 8.267, 13.645], [0.059, 5.833, 19.186], [0.564, 8.374, 18.627], [1.592, 8.297, 21.571], [6.116, 3.214, 18.617], [7.552, 4.393, 16.585], [8.727, 7.199, 17.766], [7.321, 1.238, 14.308], [5.386, 6.089, 17.116], [9.619, 4.59, 20.357], [4.672, 8.77, 21.329], [1.989, 6.269, 17.309], [7.72, 4.528, 23.555], [10.022, 5.801, 21.722], [2.966, 0.18, 16.067], [1.084, 6.046, 13.905], [3.987, 7.991, 18.049], [6.709, 2.812, 21.662], [3.133, 1.484, 14.833], [10.159, 5.172, 16.508], [6.044, 2.172, 20.153], [4.205, 2.916, 13.818], [3.184, 6.324, 19.926], [0.695, 2.067, 18.355], [7.237, 8.764, 20.731], [9.832, 3.144, 21.453], [3.912, 9.287, 15.156], [3.997, 4.416, 18.062], [9.82, 2.571, 16.462], [7.596, 0.336, 15.716], [2.441, 10.177, 19.95], [4.013, 0.199, 17.568], [7.77, 2.919, 14.64], [5.054, 3.5, 15.719], [10.412, 6.961, 17.752], [2.888, 4.185, 14.211], [10.125, 7.219, 14.082], [3.518, 6.219, 18.177], [9.267, 3.96, 15.571]]}, "structure_after_r2SCAN": {"cell_angstrom": [10.5, 10.5, 33.0], "elements": "O O Si O O Si O Si Si O O O Si O O O O O O O O O O Si O O O O O Si Si O Si Si O O O O Si O O O O Si Si O Si Si Si O O Si Si O Si O O O Si O O O Si O Si O O Si O O O Si O O Hf O O O Hf O Hf O O O O O O Hf O O Hf O O O O O Hf O Hf O Hf O Hf O Hf Hf O Hf Hf Hf O Hf O O Hf O O Hf O Hf O Hf O O O O O O O O Hf Hf O Hf O O O O Hf O Hf O O O O O O O O O W O O O O O O O O O W O W O O O O W O O O O O W W O W W O O O O O O O O O W O W W W", "tags": "101110010000011110111100011001100101111000100010100000101101001000011010121221211211122112111121122211222212222121212122112212211112111222211212111111111111111111111111111111111111111111111111", "positions_angstrom": [[6.916, 7.636, 11.512], [4.267, 9.809, 8.862], [2.014, 1.388, 11.668], [10.118, 3.465, 13.824], [0.583, 2.134, 11.693], [1.011, 0.326, 6.815], [6.202, 9.382, 6.942], [7.79, 0.162, 11.772], [4.406, 6.244, 7.283], [1.91, 1.123, 5.713], [3.037, 5.492, 7.674], [6.726, 3.792, 5.254], [10.164, 8.204, 6.702], [1.192, 6.516, 9.951], [8.624, 0.811, 13.006], [3.193, 2.338, 12.249], [8.635, 3.276, 11.617], [7.624, 4.59, 7.672], [2.102, 9.016, 10.412], [6.662, 9.903, 12.72], [5.215, 3.962, 12.909], [2.582, 1.033, 10.19], [8.337, 10.475, 7.932], [10.288, 6.881, 9.243], [7.386, 8.302, 8.98], [2.001, 4.074, 9.49], [8.564, 9.607, 10.864], [5.408, 3.419, 7.536], [9.9, 5.67, 8.237], [1.898, 8.979, 12.046], [6.942, 8.284, 13.003], [10.489, 1.35, 7.52], [3.357, 1.663, 6.24], [1.606, 5.133, 10.681], [8.288, 2.269, 6.6], [0.278, 4.651, 11.471], [5.703, 7.755, 13.838], [2.685, 5.443, 11.881], [8.002, 8.127, 10.434], [9.252, 4.658, 5.75], [2.946, 2.609, 7.521], [0.332, 9.541, 6.089], [1.821, 0.034, 12.515], [2.288, 4.052, 7.849], [7.985, 3.82, 6.282], [8.599, 2.178, 9.236], [7.698, 2.697, 10.457], [4.647, 9.438, 7.321], [2.736, 10.126, 9.408], [0.233, 6.815, 6.067], [1.908, 10.267, 8.039], [6.268, 4.406, 8.525], [8.918, 1.454, 7.838], [4.84, 5.424, 5.918], [2.511, 5.582, 13.518], [10.433, 8.205, 8.316], [3.328, 8.403, 12.577], [6.581, 3.767, 9.965], [7.622, 9.087, 7.595], [9.194, 7.064, 10.403], [4.16, 0.255, 6.468], [5.475, 5.844, 8.492], [10.148, 3.36, 12.204], [4.175, 7.852, 7.074], [10.364, 5.351, 6.705], [8.543, 8.26, 6.542], [1.026, 4.237, 6.848], [4.104, 8.038, 13.953], [8.96, 5.764, 14.061], [4.233, 2.712, 5.324], [6.99, 1.334, 11.004], [5.255, 3.833, 5.939], [2.349, 2.502, 22.524], [7.11, 0.429, 27.492], [0.377, 1.941, 22.956], [7.114, 3.928, 27.502], [1.859, 0.426, 27.493], [0.697, 7.488, 23.958], [3.155, 9.169, 27.124], [5.933, 0.481, 23.886], [7.045, 5.92, 23.23], [9.88, 2.176, 25.733], [8.847, 1.015, 23.364], [6.322, 8.746, 19.059], [10.14, 9.168, 22.296], [9.552, 7.428, 27.545], [7.158, 5.675, 25.54], [7.253, 2.255, 23.472], [7.206, 6.679, 21.098], [7.155, 9.178, 25.535], [3.529, 6.933, 21.664], [3.446, -0.132, 22.649], [8.499, 7.258, 23.496], [8.878, 8.742, 20.142], [7.16, 2.185, 25.538], [2.118, 2.154, 19.487], [3.97, 3.888, 22.618], [1.907, 5.672, 25.54], [3.157, 2.172, 27.126], [7.111, 7.43, 27.494], [8.72, 9.234, 23.589], [0.764, 0.298, 24.005], [8.407, 9.175, 27.119], [4.627, 9.171, 25.733], [0.493, 0.426, 26.019], [8.408, 2.174, 27.123], [1.077, 0.501, 21.478], [8.408, 5.675, 27.125], [3.156, 5.67, 27.128], [0.492, 7.425, 26.019], [4.3, 7.422, 27.55], [0.512, 9.308, 20.379], [4.305, 3.921, 27.552], [10.199, 3.226, 18.631], [5.741, 7.423, 26.022], [3.429, 7.969, 23.374], [4.63, 5.673, 25.74], [1.719, 9.151, 23.258], [1.859, 7.422, 27.495], [0.496, 3.926, 26.023], [7.347, 1.164, 19.021], [5.114, 9.248, 23.157], [9.552, 0.423, 27.544], [9.879, 9.176, 25.727], [4.452, 2.804, 21.061], [4.3, 0.417, 27.546], [1.91, 2.182, 25.539], [5.888, 7.509, 23.917], [2.397, 5.339, 22.447], [5.445, 1.427, 13.761], [3.033, 1.13, 21.128], [5.746, 3.925, 26.027], [5.48, 3.603, 23.863], [4.313, 9.379, 18.961], [4.924, 0.643, 19.97], [4.632, 2.175, 25.739], [1.906, 9.173, 25.536], [9.555, 3.924, 27.546], [5.741, 0.423, 26.02], [0.334, 3.825, 23.861], [0.593, 5.66, 23.194], [1.863, 3.925, 27.501], [1.736, 1.574, 16.839], [9.88, 5.675, 25.736], [7.131, 9.359, 22.166], [4.994, 5.586, 22.127], [0.583, 8.225, 12.637], [7.899, 4.162, 20.02], [10.276, 7.597, 15.663], [1.451, 9.699, 15.86], [5.671, 4.229, 16.962], [3.504, 6.58, 14.328], [10.576, 0.332, 18.89], [8.449, 8.234, 13.573], [-0.141, 5.607, 19.032], [0.46, 8.16, 18.556], [1.719, 8.011, 21.41], [5.823, 3.312, 18.54], [7.447, 4.287, 16.474], [8.562, 7.08, 17.675], [7.178, 1.2, 14.212], [5.359, 5.99, 17.027], [9.604, 4.237, 20.222], [4.918, 8.428, 21.142], [1.789, 6.243, 17.137], [7.935, 4.121, 23.241], [9.995, 5.471, 21.535], [2.906, 0.089, 15.882], [1.008, 6.02, 13.855], [3.904, 7.891, 17.702], [6.966, 2.077, 21.464], [3.092, 1.432, 14.701], [10.023, 5.062, 16.389], [6.169, 2.007, 19.903], [4.14, 2.929, 13.74], [3.221, 6.162, 19.652], [0.829, 1.822, 18.346], [7.213, 8.358, 20.568], [10.052, 2.808, 21.235], [3.928, 9.262, 14.98], [3.732, 4.354, 17.569], [9.634, 2.423, 16.276], [7.279, 0.35, 15.677], [2.62, 9.87, 19.815], [3.969, 0.095, 17.373], [7.636, 2.892, 14.48], [5.029, 3.336, 15.544], [10.24, 6.794, 17.654], [2.787, 4.133, 14.206], [10.019, 7.162, 13.989], [3.378, 6.134, 17.882], [9.156, 3.832, 15.448]]}, "notes_on_the_results": {"note": "This is one small cell. Its step scatters from cell to cell by 0.6 to 1.2 V, depending on the layer, so only the mean of many is a prediction. A state's shares are as the DFT code divides it among the atoms, and another division would give other shares. In 25 of the 108 cells in the mean, cutting 3 bonds or fewer would part the two films. The other 83 have a mean shift of −0.36 ± 0.10 V."}, "run_times": ["melt and quench of 2 cells with the learned potential PET-MAD, 64 runs (192 atoms): 2,823 to 6,207 s each on 4 vCPUs (AMD EPYC, Intel Xeon).", "r²SCAN relaxation, 128 runs (192 atoms): 179 to 1,510 s each on 16 vCPUs (AMD EPYC, Intel Xeon).", "HSE06 single point, 4 runs (192 atoms): 663 to 1,367 s each on 16 vCPUs (AMD EPYC, Intel Xeon)."]}